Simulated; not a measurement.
{"formula": "Ge3Se4", "space_group": "C2/m", "property": "surface energy and work function", "of": {"face": "(1 0 0)", "terminations": ["Ge, with 2 Se at 1.64 Å beneath it as cut", "2 Se, with Ge at 1.47 Å beneath it as cut"]}, "method": {"name": "r²SCAN on a slab", "program": "dft", "known_error": "In our r²SCAN tests, work functions were 0.2 eV too low on average and up to 0.7 (37 faces of 16 crystals), and five elements' mean surface energies within 21% of measurement; compounds' are untested."}, "notes": ["The surface stress is rough: in our test on one face of a metal, it went from 0.8 to 1.9 N/m with the mesh and the thickness.", "The cut breaks 12.1 Ge–Se (2.69 to 2.74 Å) bonds per nm², for the two new faces together.", "The slab's two sides differ, so its energy and stress are their means, and any pair of numbers is in the order of the terminations.", "The slab is bare and stoichiometric. A learned potential (PET-OMat) chose its cut and starting positions, from which r²SCAN relaxed it, with its middle held. A reconstruction may have been missed, and no other thickness was tried."], "caution": "Some of these results are doubtful; see the notes after them.", "structure": {"cell": {"a": 14.49, "b": 3.759, "c": 6.601, "beta": 116.31}, "sites": [["Ge", "2a", 0, 0, 0], ["Ge", "4i", 0.261, 0, 0.2813], ["Se", "4i", 0.126, 0, 0.4556], ["Se", "4i", 0.3742, 0, 0.0332]], "relaxed_in": "r²SCAN", "starting_structure": "a calculated one from the Alexandria database", "slab": {"atoms": 14, "thickness_A": 13.0, "surface_cell": {"a": 3.76, "b": 6.6, "gamma": 90.0}}}, "values": {"mean_surface_energy_J_per_m2": 0.11, "work_function_eV": [4.71, 5.39], "mean_tensile_surface_stress_averaged_over_directions_N_per_m": 1.0, "outer_atoms_move_out_from_slab_middle_A": [{"Ge": 0.01}, {"Se": {"least": -0.24, "greatest": -0.12}}]}, "ground_state": {"method": "r²SCAN", "program": "dft", "energy_above_hull_meV_per_atom": 133, "magnetic_order": "none"}, "notes_on_the_results": {"notes": ["The surface energy is so low that long-range dispersion forces, which r²SCAN lacks, may add much to it.", "The atoms of so soft a crystal can stay where the learned potential left them, with forces under the limit, so the outer atoms' moves are unsure.", "Another cut of this face gives 0.12 J/m²."]}, "run_times": {"this_property": ["The learned potential PET-OMat, first guess at the structure, which DFT may not use (7 atoms): 10 s on 4 vCPUs (AMD EPYC).", "The learned potential PET-OMat, screening and relaxations of candidate slabs, 3 runs (at most 112 atoms): from 59 s (1 face) to 3.6 min (15 faces) on 16 vCPUs (AMD EPYC), summing to 6.3 min.", "r²SCAN relaxation in a fixed cell, 2 runs (cell with vacuum): 2.8 min (14 atoms, 60 k-points, 5 steps) and 3.5 min (21 atoms, 50 k-points, 7 steps) on 4 vCPUs (Intel Xeon 6975P-C).", "r²SCAN relaxation in a fixed cell, 3 runs (cell with vacuum): from 48 s (28 atoms, 30 k-points, 8 steps) to 2.6 min (42 atoms, 30 k-points, 7 steps) on 16 vCPUs (AMD EPYC), summing to 4.5 min.", "r²SCAN single point, 4 runs: from 1.9 min (7 atoms, 1,350 k-points) to 3.3 min (7 atoms, 1,440 k-points) on 4 vCPUs (Intel Xeon), summing to 10 min.", "r²SCAN single point, 6 runs: from 29 s (7 atoms, 1,320 k-points) to 68 s (14 atoms, 750 k-points) on 16 vCPUs (AMD EPYC), summing to 5.0 min.", "Together these used 5.3 vCPU-hours.", "These runs were for 5 cuts of its faces together."]}}